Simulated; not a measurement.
{"formula": "Na4P4O12·4H2O", "space_group": "P-1", "property": "orbital make-up of the electronic states", "method": {"name": "r²SCAN, with Löwdin's projections of the states", "program": "our DFT code", "known_error": "In our tests on 61 crystals, our DFT code and VASP agreed within 0.05 eV on a centre and 1 point on a share nine times in ten, but another choice of orbitals often changes a share by 10 to 60% of itself, and typically moves a centre by 0.1 eV, or by 0.3 for an early metal's d and 0.7 for a metal's p."}, "notes": ["Our DFT code projects the states on free atoms' orbitals, made orthogonal by Löwdin's method, and our own script averages over energy, so counts and shares are approximate.", "A shell's centre is the mean energy of the middle 80% of its filled states, over all its element's atoms, and its marks are the means around their 10% and 90% points. Its count includes its share of the bonds, so a formally empty shell has one too.", "What a shell has below the lowest energy that is counted, as in the 2s bands of N, O and F, is left out, so its count can be short.", "Energies are from the valence-band top, and states are counted down to −12 eV. A shell may have gaps between its marks, so its centre is a mean and needn't be a level. Weight in a distant band can pull a mark far out, and the centre too.", "The shares of the highest filled and the lowest empty state are means over any states that are degenerate with them. Those within 0.3 eV can differ, since a flatter band nearby can outweigh that state.", "The remaining notes are on the crystal's structure and ground state.", "A real form can lie above another if it is made at high pressure or temperature. DFT can also misrank two forms, as r²SCAN puts rutile above anatase, and hcp Co above bcc.", "The gap in r²SCAN is typically 20 to 30% too narrow, by our tests."], "caution": "Some of these results are doubtful; see the notes after them.", "values": {"filled_shells": {"H 1s": {"electrons_per_atom": 0.4, "centre_eV": -5.84, "lower_mark_eV": -6.3, "upper_mark_eV": -3.2}, "P 3p": {"electrons_per_atom": 1.2, "centre_eV": -5.25, "lower_mark_eV": -9.7, "upper_mark_eV": -1.6}, "O 2p": {"electrons_per_atom": 5.0, "centre_eV": -2.5, "lower_mark_eV": -6.5, "upper_mark_eV": -0.4}}, "shares_within_0.3_eV_of_the_valence_band_top_percent": {"O 2p": 97, "P 3p": 1, "the rest": 2}, "shares_within_0.3_eV_of_the_conduction_band_bottom_percent": {"H 1s": 11, "O 2p": 3, "the rest": 86}, "shares_of_the_highest_filled_state_percent": {"O 2p": 97, "P 3p": 1, "the rest": 2}, "shares_of_the_lowest_empty_state_percent": {"H 1s": 10, "O 2p": 2, "the rest": 88}}, "structure": {"cell": {"a": 6.319, "b": 6.64, "c": 9.478, "alpha": 93.38, "beta": 103.51, "gamma": 107.63}, "sites": [["Na", "2i", 0.0709, 0.1696, 0.3683], ["Na", "2i", 0.2592, 0.4435, 0.0938], ["H", "2i", 0.1706, 0.8711, 0.0682], ["H", "2i", 0.2084, 0.7854, 0.926], ["H", "2i", 0.2108, 0.3402, 0.7724], ["H", "2i", 0.3295, 0.1932, 0.8469], ["P", "2i", 0.2475, 0.7266, 0.4103], ["P", "2i", 0.489, 0.9019, 0.7142], ["O", "2i", 0.0716, 0.8316, 0.4179], ["O", "2i", 0.1447, 0.7379, 0.0076], ["O", "2i", 0.1773, 0.5122, 0.3257], ["O", "2i", 0.3006, 0.9055, 0.7831], ["O", "2i", 0.2957, 0.1263, 0.1985], ["O", "2i", 0.3269, 0.3392, 0.8594], ["O", "2i", 0.3904, 0.7186, 0.5741], ["O", "2i", 0.4556, 0.8806, 0.356]], "relaxed_in": "r²SCAN", "starting_structure": "a measured one from the Crystallography Open Database"}, "ground_state": {"method": "r²SCAN", "program": "our DFT code", "energy_above_hull_meV_per_atom": 31, "magnetic_order": "none"}, "notes_on_the_results": {"notes": ["The rest of the states lies in shells that aren't named, such as most elements' outer s, or in no orbital, as between the atoms. At the conduction-band bottom it is so large that the named shells are a poor description. Most metals' empty p shells aren't projected on, so their neighbours' counts and shares take in part of that weight.", "The remaining notes are on the crystal's structure and ground state.", "The crystal lies 31 meV per atom above another structure of this formula, a measured one (COD 8000213) in space group P2_1/c."]}, "run_times": {"this_property": ["Our DFT code, r²SCAN single point with density of states (32 atoms, 60 k-points, 540-point k-mesh for the density of states): 59 s on 16 vCPUs (AMD EPYC)."]}}